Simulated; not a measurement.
{"material": "amorphous Si₂₄Ta₁₉Al₆Te₅₁ oxide", "family": "optical oxide films and glasses", "design": {"base": "Te", "second": "Ta", "second_percent": 19, "third": "Si", "third_percent": 24, "fourth": "Al", "fourth_percent": 6}, "nominal_atomic_percent": {"Al": 1.96, "O": 67.37, "Si": 7.83, "Ta": 6.2, "Te": 16.64}, "method": "One cell of this glass, which learned potentials quenched from the melt and DFT then relaxed. One cell's values scatter about the glass's. Springs kept the hot anions from pairing. So fast a quench leaves more disorder than a real glass has, and the composition may really crystallise or unmix. VASP then calculated the cells in r²SCAN+rVV10 at one k-point, without spin. A cell counts as relaxed if no force is over 0.15 eV/Å. A learned potential proposes how the ions follow a strain or a field, and directions in which it slides are pinned. That can leave one cell's modulus a fifth too high. The moduli are Voigt's averages, an upper bound. Neighbours are counted within 1.32 times the cation's usual distance to its three nearest anions, and their means are over the cations. The mean bond length averages each kind of bond's median. The formation energy is from the elements' crystals and molecules, whose runs had their own cutoff and k-meshes, with no correction. The electrons' responses are plain r²SCAN's. The spectrum is of independent electrons on a finer mesh, with the empty bands raised by HSE06's shift. Tauc's line is fitted where α is 30,000 to 200,000 per cm, and no gap is given where it ends well below the cells' lowest transitions. The index is at 633 nm, from ε∞ in a finite field, with that spectrum's dispersion.", "check_against_measurements": {"summary": "Against measurements on dense films and bulk glasses of oxides and oxynitrides, this method's mean error, and its root-mean-square error in a change, were: density 1% low and 5% (45 cases); Young's modulus 18% low and 21% (29 cases); index 1% high and 3% (34 cases); dielectric constant κ 3% low and 37% (76 cases); Tauc gap 13% low and 23% (31 cases, and 1 with no value). Over amorphous materials of all sorts, they were 1% high and 2% for 50 bond lengths, and 1% high and 13% for 53 coordination numbers. No formation energy or thermal conductivity was compared.", "properties": {"density": {"bar": "met", "least_change_taken_as_resolved": "12%"}, "Young's modulus": {"bar": "missed, with an error in a change of 21% (23% among films), against a bar of 11% and 64% for predicting no change", "least_change_taken_as_resolved": "26%"}, "refractive index": {"bar": "missed, with an error in a change of 4.1% among films, against a bar of 3.5% and 19% for predicting no change", "least_change_taken_as_resolved": "7%"}, "dielectric constant κ": {"bar": "missed, with an error in a change of 37% (45% among films), against a bar of 15% and 90% for predicting no change", "least_change_taken_as_resolved": "57%"}, "Tauc gap": {"bar": "missed, with an error in a change of 23%, against a bar of 9% and 39% for predicting no change", "least_change_taken_as_resolved": "26%"}, "mean bond length": {"bar": "missed, with an error in a change of 2.7% among films, against a bar of 2% and 22% for predicting no change", "least_change_taken_as_resolved": "4%"}, "mean coordination number": {"bar": "missed, with an error in a change of 13% (15% among films), against a bar of 10% and 69% for predicting no change", "least_change_taken_as_resolved": "17%"}}}, "atoms_in_the_cell": {"Al": 2, "O": 68, "Si": 8, "Ta": 6, "Te": 17}, "density_g_per_cm3": 4.961, "youngs_modulus_gpa": 53.572, "mean_coordination": 4.273, "mean_bond_length_angstrom": 1.859, "formation_energy_ev_per_atom": -2.034, "bulk_modulus_gpa": 33.371, "shear_modulus_gpa": 21.734, "failures": [], "structure_from_the_learned_potential": {"cubic_cell_side_angstrom": 11.396, "positions_angstrom": {"Al": [[8.443, 7.049, 2.852], [5.564, 0.206, 8.146]], "O": [[6.19, 0.165, 2.593], [1.549, 3.404, 1.222], [10.057, 7.784, 11.287], [9.606, 5.447, 7.13], [6.811, 10.478, 8.761], [0.051, 7.763, 6.34], [5.048, 4.795, 5.397], [4.633, 5.477, 2.665], [3.407, 8.052, 2.318], [0.206, 10.015, 3.415], [0.707, 8.354, 1.593], [9.793, 9.862, 5.256], [5.616, 1.925, 7.931], [7.5, 6.881, 10.381], [6.0, 9.069, 2.943], [8.991, 0.692, 8.082], [10.593, 3.262, 10.779], [1.78, 7.876, 4.425], [8.682, 11.303, 1.836], [8.155, 2.58, 0.987], [6.662, 4.633, 0.05], [9.864, 5.588, 9.854], [6.148, 2.271, 10.64], [10.213, 0.816, 3.896], [9.275, 10.34, 10.33], [2.386, 3.48, 5.924], [2.448, 6.904, 6.854], [4.72, 7.388, 4.736], [3.562, 7.186, 9.337], [2.801, 10.381, 4.192], [9.774, 7.136, 4.038], [9.188, 7.851, 8.402], [4.658, 11.207, 9.642], [8.372, 6.0, 1.471], [5.457, 1.962, 4.43], [11.084, 10.172, 8.211], [0.521, 0.097, 5.618], [10.305, 2.925, 8.123], [0.014, 5.616, 0.585], [3.401, 4.814, 8.179], [5.076, 6.704, 7.396], [4.088, 9.661, 0.103], [6.012, 7.123, 1.013], [2.319, 10.686, 1.696], [2.744, 5.826, 11.34], [2.037, 0.392, 7.881], [2.16, 9.471, 6.552], [7.907, 1.911, 3.581], [11.29, 1.06, 9.761], [2.336, 9.399, 9.23], [0.7, 4.665, 7.669], [1.789, 3.34, 9.965], [10.286, 3.275, 2.974], [6.94, 11.213, 5.052], [6.718, 8.627, 6.03], [7.867, 3.44, 8.772], [8.462, 8.683, 2.156], [1.054, 4.608, 3.893], [3.599, 3.461, 3.594], [0.582, 9.776, 10.86], [6.692, 10.068, 0.052], [0.727, 7.038, 9.792], [10.976, 1.326, 1.187], [10.602, 3.56, 5.667], [6.911, 6.669, 3.693], [2.09, 0.658, 10.793], [5.521, 2.861, 1.701], [4.827, 10.762, 6.802]], "Si": [[10.882, 6.501, 10.727], [6.673, 3.09, 0.598], [1.633, 8.034, 6.013], [7.191, 6.163, 0.4], [3.576, 6.427, 7.921], [10.858, 10.886, 4.52], [10.597, 4.197, 7.172], [6.644, 0.994, 3.919]], "Ta": [[1.07, 10.861, 9.209], [1.922, 9.176, 2.951], [9.353, 1.665, 2.24], [0.651, 2.312, 11.26], [5.093, 7.29, 2.698], [7.221, 10.077, 1.839]], "Te": [[2.897, 4.85, 4.747], [3.539, 0.063, 0.517], [2.095, 3.407, 8.086], [9.069, 10.159, 8.488], [0.233, 2.911, 4.228], [5.545, 9.859, 5.221], [2.266, 7.944, 10.542], [6.123, 6.521, 5.71], [2.414, 11.283, 5.939], [9.438, 1.959, 9.495], [6.036, 3.362, 9.052], [5.538, 9.53, 10.034], [9.674, 7.977, 5.722], [1.734, 5.317, 1.395], [10.638, 9.392, 0.713], [5.543, 3.749, 3.5], [8.431, 6.208, 8.731]]}}, "structure_relaxed_by_dft": {"cubic_cell_side_angstrom": 11.566, "positions_angstrom": {"Al": [[8.484, 7.302, 2.906], [5.659, 0.065, 8.321]], "O": [[6.371, 0.22, 2.73], [1.677, 3.454, 1.07], [10.226, 7.856, 0.041], [9.859, 5.509, 7.506], [6.834, 10.436, 8.958], [11.551, 7.896, 6.326], [5.032, 5.027, 5.453], [4.764, 5.612, 2.714], [3.423, 8.14, 2.347], [0.191, 9.958, 3.545], [0.744, 8.469, 1.59], [9.881, 10.026, 5.325], [5.826, 1.786, 8.219], [7.624, 7.046, 10.567], [5.978, 9.292, 2.796], [9.028, 0.602, 8.436], [11.067, 3.41, 10.611], [1.798, 7.901, 4.471], [8.78, 0.012, 1.708], [8.401, 2.745, 1.077], [6.877, 4.759, 0.066], [9.924, 5.688, 10.187], [6.401, 2.341, 10.911], [10.454, 0.661, 3.753], [9.356, 10.309, 10.591], [2.403, 3.759, 5.96], [2.368, 6.92, 6.901], [4.749, 7.624, 4.747], [3.479, 7.291, 9.378], [2.763, 10.431, 4.278], [9.796, 7.364, 4.115], [9.364, 7.944, 8.603], [4.645, 11.229, 9.735], [8.454, 6.229, 1.542], [5.696, 2.123, 4.485], [11.138, 10.285, 8.411], [0.483, 11.552, 5.672], [10.378, 2.799, 7.987], [0.053, 5.67, 0.656], [3.466, 4.918, 8.273], [5.005, 6.958, 7.401], [4.006, 9.789, 0.1], [6.061, 7.22, 1.001], [2.251, 10.809, 1.782], [2.708, 5.865, 11.373], [1.953, 0.25, 7.971], [2.115, 9.509, 6.636], [8.172, 1.92, 3.648], [11.451, 1.044, 9.863], [2.215, 9.45, 9.347], [0.746, 4.541, 8.0], [2.126, 3.112, 9.985], [10.492, 3.268, 3.126], [7.06, 11.489, 5.196], [6.784, 8.841, 6.044], [7.988, 3.46, 8.889], [8.516, 8.942, 2.217], [1.185, 4.541, 3.768], [3.779, 3.548, 3.671], [0.511, 9.907, 11.037], [6.613, 10.36, 0.08], [0.641, 7.12, 9.997], [11.132, 1.543, 1.059], [10.901, 3.982, 5.744], [6.947, 6.944, 3.737], [2.061, 0.54, 10.967], [5.773, 3.031, 1.791], [4.95, 10.915, 6.881]], "Si": [[11.014, 6.568, 11.0], [6.92, 3.232, 0.657], [1.592, 8.081, 6.055], [7.308, 6.321, 0.418], [3.548, 6.531, 7.962], [11.01, 10.956, 4.537], [10.819, 4.245, 7.363], [6.859, 1.096, 4.02]], "Ta": [[1.009, 10.961, 9.368], [1.931, 9.213, 3.013], [9.58, 1.681, 2.244], [0.776, 2.355, 11.285], [5.174, 7.469, 2.705], [7.299, 10.337, 1.827]], "Te": [[3.002, 4.993, 4.691], [3.458, 11.536, 0.587], [2.284, 3.425, 8.122], [9.159, 10.209, 8.757], [0.252, 3.028, 4.398], [5.668, 10.147, 5.283], [2.234, 7.992, 10.637], [6.096, 6.754, 5.766], [2.346, 11.309, 6.029], [9.667, 2.016, 9.559], [6.193, 3.29, 9.252], [5.547, 9.625, 10.26], [9.765, 8.167, 5.801], [1.817, 5.341, 1.324], [10.815, 9.492, 0.768], [5.697, 3.896, 3.558], [8.595, 6.311, 8.959]]}}, "run_times": ["melt and quench on the learned potential PET-MAD-S 1.6 (with VASP's single points, to correct its pressure), 6 runs (98 to 102 atoms): 6,123 to 10,176 s each on 4 vCPUs (AMD EPYC).", "r²SCAN+rVV10 relaxation in VASP, 6 runs (98 to 102 atoms): 331 to 1,507 s each on 16 vCPUs (AMD EPYC, Intel Xeon).", "r²SCAN response to a field in VASP, 4 runs (98 to 101 atoms): 1,233 to 1,684 s each on 16 vCPUs (AMD EPYC, Intel Xeon).", "r²SCAN+rVV10 force constants in VASP, 4 runs (98 to 101 atoms): 408 to 590 s each on 16 vCPUs (AMD EPYC, Intel Xeon).", "r²SCAN+rVV10 elastic constants in VASP, 6 runs (98 to 102 atoms): 682 to 1,332 s each on 16 vCPUs (AMD EPYC, Intel Xeon).", "HSE06 levels in VASP, 4 runs (98 to 101 atoms): 145 to 277 s each on 16 vCPUs (AMD EPYC, Intel Xeon).", "r²SCAN optical spectrum in VASP, 4 runs (98 to 101 atoms): 392 to 757 s each on 16 vCPUs (AMD EPYC, Intel Xeon)."]}